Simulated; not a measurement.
{"formula": "C18H30N4O8S2", "space_group": "P-1", "property": "spin–orbit splittings at the band edges", "method": {"name": "r²SCAN with spin–orbit coupling", "program": "dft", "known_error": "In our tests on 11 semiconductors with no atom heavier than tellurium, r²SCAN's split-off energies were typically 5% under the measured ones (in Carrier and Wei, arXiv:cond-mat/0403409), while its gaps are usually too narrow, and its spin splittings have had only one test against measurement (Sakano et al., arXiv:1205.3005)."}, "notes": ["The bands, and so the gap, were made self-consistent with spin–orbit coupling, with no atom moved.", "The crystal has an inversion, which with time reversal keeps every level twofold, so no band's spins are split.", "Coordinates of k are in the reciprocal axes of the conventional cell.", "The remaining notes are on the crystal's structure and ground state.", "In a crystal of molecules, the gap in r²SCAN+rVV10 was typically 35 to 45% narrower than by G₀W₀ in our tests."], "structure": {"cell": {"a": 5.159, "b": 9.031, "c": 12.44, "alpha": 101.04, "beta": 91.8, "gamma": 103.68}, "sites": [["C", "2i", 0.038, 0.477, 0.4417], ["C", "2i", 0.0552, 0.0584, 0.757], ["C", "2i", 0.0755, 0.4354, 0.6348], ["C", "2i", 0.1089, 0.6777, 0.9136], ["C", "2i", 0.1452, 0.3904, 0.0503], ["C", "2i", 0.1739, 0.6118, 0.8144], ["C", "2i", 0.2371, 0.5878, 0.2221], ["C", "2i", 0.2827, 0.8215, 0.9835], ["C", "2i", 0.3526, 0.0556, 0.4007], ["H", "2i", 0.0055, 0.6894, 0.392], ["H", "2i", 0.05, 0.2795, 0.3479], ["H", "2i", 0.0507, 0.1771, 0.7527], ["H", "2i", 0.1409, 0.0591, 0.8382], ["H", "2i", 0.1698, 0.0108, 0.6929], ["H", "2i", 0.1814, 0.9166, 0.9929], ["H", "2i", 0.198, 0.092, 0.4496], ["H", "2i", 0.258, 0.5093, 0.4425], ["H", "2i", 0.2933, 0.462, 0.6352], ["H", "2i", 0.3606, 0.9367, 0.4032], ["H", "2i", 0.3618, 0.6579, 0.7818], ["H", "2i", 0.3291, 0.8055, 0.0661], ["H", "2i", 0.4701, 0.8572, 0.9467], ["H", "2i", 0.4791, 0.5747, 0.0941], ["H", "2i", 0.4532, 0.8628, 0.5735], ["O", "2i", 0.0621, 0.6854, 0.5939], ["O", "2i", 0.2283, 0.3393, 0.9618], ["O", "2i", 0.2554, 0.2248, 0.2591], ["O", "2i", 0.389, 0.702, 0.2814], ["N", "2i", -0.0096, 0.5163, 0.2526], ["N", "2i", 0.2984, 0.5217, 0.1206], ["S", "2i", 0.2802, 0.0608, 0.26]], "relaxed_in": "r²SCAN+rVV10", "starting_structure": "a measured one from the Crystallography Open Database"}, "values": {"r²SCAN_gap_without_the_coupling_eV": 3.37, "r²SCAN_gap_with_the_coupling_eV": 3.38, "valence_top_at": "zone-boundary point k = (0, 0.5, 0)", "conduction_bottom_at": "near k = (−0.5, 0.08, 0.5)", "valence_spin_splitting_meV": 0, "valence_spin_splitting_coefficient_α_eV_Å": 0, "conduction_spin_splitting_meV": 0, "conduction_spin_splitting_coefficient_α_eV_Å": 0}, "ground_state": {"method": "r²SCAN+rVV10", "program": "dft", "energy_above_hull_meV_per_atom": 170, "magnetic_order": "none"}, "notes_on_the_results": {"notes": ["Without the coupling, neither edge is a threefold level that lies clear of the other bands, so no split-off energy is given."]}, "run_times": {"this_property": ["r²SCAN single point, 2 runs (62 atoms): 6 s (20 k-points) and 26 s (84 k-points) on 16 vCPUs (Intel Xeon).", "r²SCAN single point with band energies, 2 runs (62 atoms, 20 k-points): 17 s (bands at 52 k-points) and 18 s (bands at 81 k-points) on 16 vCPUs.", "r²SCAN+SOC single point with band energies (62 atoms, 20 k-points, with a search for the band edges over many further k-points): 40 s on 16 vCPUs (Intel Xeon).", "Together these used 29 vCPU-minutes."]}}